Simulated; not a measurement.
{"formula": "Mg2ZnSeS2", "space_group": "Cmc2_1", "property": "refractive index and optical absorption", "method": {"name": "r²SCAN by independent particles, moved to HSE06's gap, without excitons, local fields, phonons or spin–orbit coupling", "program": "dft", "known_error": "In our tests on 54 crystals with direct gaps over 1.2 eV, it missed the refractive index measured below the gap by 3% on average, while Abbe numbers were about a quarter too high, and absorption near the edge was often only half the measured."}, "notes": ["The onsets share the error of HSE06's gap. In our tests on 150 semiconductors to which it gave 1 to 4 eV, HSE06 missed the measured gap by 0.3 eV on average, and was up to about 1 eV too narrow in ionic ones.", "The remaining notes are on the crystal's structure and ground state.", "The gap in r²SCAN is typically 20 to 30% too narrow, by our tests."], "caution": "Some of these results are doubtful; see the notes after them.", "structure": {"cell": {"a": 11.992, "b": 6.971, "c": 6.533}, "sites": [["Mg", "8b", 0.1706, 0.1626, 0], ["Zn", "4a", 0, 0.325, 0.4846], ["Se", "4a", 0, 0.3421, 0.8608], ["S", "8b", 0.163, 0.1692, 0.376]], "relaxed_in": "r²SCAN", "starting_structure": "a calculated one from the Alexandria database"}, "values": {"refractive_index_at_long_wavelengths": 2.12, "electronic_permittivity": 4.48, "refractive_index_at_589_nm": 2.2, "refractive_index_at_589_nm_by_polarisation": {"along a": 2.18, "along b": 2.19, "along c": 2.21}, "birefringence_at_long_wavelengths": 0.027, "birefringence_at_589_nm": 0.034, "abbe_number": 20, "onset_of_direct_absorption_at_1_per_μm_eV": 3.85, "onset_above_band_gap_eV": 0.04, "onset_of_direct_absorption_at_10_per_μm_eV": 4.89, "direct_absorption_at_589_nm_per_μm": 0, "efficiency_of_an_ideal_solar_cell_0.5_μm_thick_by_direct_absorption_percent": 0.2}, "ground_state": {"method": "r²SCAN", "program": "dft", "energy_above_hull_meV_per_atom": 35, "magnetic_order": "none"}, "notes_on_the_results": {"notes": ["Every transition is moved up by 0.43 eV, which makes the least direct gap 3.81 eV, as in HSE06. That is also its band gap.", "The transition across r²SCAN's least direct gap, at Γ, is allowed: its Kane energy 2|p|²/m is 4.0 eV, as a mean over polarisations (0.00 along a, 0.00 along b and 12 along c). Another strong transition lies only 0.04 eV higher, and isn't counted.", "The polarisations' onsets lie close together: their spread, from where one reaches 1 per μm to where all do, is 0.04 eV.", "Up to 11 eV, the mean ε₂, smoothed, has peaks of 8.3 at 6.5 eV and 7.5 at 8.2 eV.", "Spin–orbit coupling, which is left out, narrows the band gap by 0.06 eV, and may move the onsets by as much."]}, "run_times": {"this_property": ["HSE06 single point (12 atoms, 3×3×3 k-mesh): 20 s on 16 vCPUs (AMD EPYC).", "r²SCAN single point with independent-particle optics, 2 runs (12 atoms, 72 k-points): 24 s (1 k-point for the optics, 24 empty bands) and 6.2 min (52 empty bands) on 4 vCPUs (Intel Xeon).", "Together these used 32 vCPU-minutes."]}}